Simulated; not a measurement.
{"film": "amorphous InGaZnO₄ of low density (4.75 g/cm³)", "defect": "an oxygen vacancy", "method": "Plane-wave PAW DFT in VASP 6.6.1, with the potentials In_d, Ga_d_GW, Zn, O and H, at 450 eV, in a periodic amorphous cell of about 72 metal atoms, made self-consistent at the one k-point (¼, ¼, ¼). Each run begins with a rough one in PBEsol, which in a charged cell gives a BRMIX warning, as it starts from neutral atoms. Every run is a single point at a structure that r²SCAN relaxed in our DFT code, in a cell that a learned potential had quenched. A defect's structure is a minimum from a search about one site. It needn't be the lowest there, nor its charge the stable one. The cell has one defect for about 100 O, and a uniform background cancels any charge. Its O are matched to the perfect film's by the least movement, which also names any vacant site, and a distance from the defect is from the nearest of that site and its H. r²SCAN and LAK are meta-GGAs, and HSE06 is a screened hybrid. A quadrupole coupling, as NMR sees it, is C_Q = eQV_zz/h, where V_zz is the largest principal value in size of the electric field gradient at the nucleus, with the atoms at rest and no spin. η is that tensor's asymmetry, from 0 to 1, and near 1 the sign of C_Q means little. Q is 2.85783 for ²H, −25.58 for ¹⁷O, 772 for ¹¹⁵In, 107 for ⁷¹Ga and 122 for ⁶⁷Zn, in mb (Pyykkö, Mol. Phys. 116, 1328, 2018), the last good to 8%. The cores are frozen, so their polarisation is left out. The atoms described are any H, any hydroxyl's O, the nearest metal to any H on metal and, where electrons are trapped, the nearby metal or pair of metals whose spheres gain most s electrons in r²SCAN. Beside an H, those must also match the metals that hold the electrons in our DFT code. If that leaves no O or no metal, the most changed one is added, which is that within 4 Å whose 1s level the defect moves most, up or down. In, Ga and Zn count as bonded to O within 2.65, 2.35 and 2.5 Å, and to H within 2.45, 2.2 and 2.25, and H to O within 1.3.", "film's_making": "The film is modelled by 8 cubic, periodic and stoichiometric cells of 168 atoms, with no surface and no hydrogen of their own. A learned potential cooled each from a melt, at 10 K/ps from 1,900 to 700 K, in a swollen box that it then released, which left it less dense, with wider voids. r²SCAN relaxed the cells to zero pressure, though a cube keeps a shear stress of about 1 GPa, and aged them: it put a vacancy (neutral, and +2) or a proton at each O, or a hydride beside each metal atom, relaxed, undid that and relaxed again, and kept any form that was over 0.04 eV lower with no O–O or metal–metal bond. A wider search can still find lower ones. A sputtered or ALD film isn't made so, and its structure may differ.", "known_errors": "Against PySCF's r²SCAN with all electrons in 11 small molecules, the gradients at In, Ga and Zn were on average 10 to 12% too small with the usual potentials, and 2 to 4% with semicore ones, which free the next s and p shells. With either they were about 4% too small at O, and 3% too large at H. In four cells of amorphous InGaZnO₄, semicore potentials raised In's by 10%, Ga's by 9% and Zn's by 4%. No value here is corrected for that. In five defects' cells with the usual potentials, a cutoff of 600 eV or four k-points moved an element's in r²SCAN by under 1% on average. No larger cell was tried, and no second code has repeated a film.", "lab_check": "Against seven measured couplings of Zn, Ga and O in crystalline oxides and hydroxides, r²SCAN's median miss was 20%, which misses our bar of 15%, LAK's 20% and HSE06's 18%. r²SCAN's were 20 to 26% too small at three Ga, 43% at the one Zn, and up to 17% too large at three O. With semicore potentials, which we tried afterwards, its median miss was 18%. We found none at In or H, or in a film.", "series": "Quadrupole couplings: oxygen vacancies in amorphous InGaZnO₄ of low density (4.75 g/cm³)", "cell": {"name": "cell 3, site 92", "atoms_with_no_defect": "In24 Ga24 Zn24 O96", "side_Å": 13.65, "film's_density_g/cm³": 4.75}, "charge": "0", "metals_about_the_vacant_site_in_the_perfect_film": "In3", "atoms_within_4_Å_of_the_defect_or_described_below,_by_their_numbers_in_this_cell,_xyz_in_Å": "the vacant site: 0.00 0.00 0.00; In 18: -0.65 1.79 0.34; In 23: -2.01 -0.62 -0.39; In 21: 0.81 -0.59 2.21; O 92: -1.27 -1.10 1.77; O 96: 0.49 1.44 2.16; O 125: 0.36 2.00 -1.71; O 93: 2.69 -1.09 1.49; Ga 32: -1.04 1.38 -2.81; O 97: -1.94 -2.72 -0.27; O 124: -2.22 -0.05 -2.52; O 147: 0.60 -2.83 2.11; Ga 44: -1.17 -3.11 1.39; O 129: -2.37 1.65 2.20; O 130: 2.96 2.20 0.81; Zn 71: -2.28 -0.13 3.06; O 128: -0.26 3.69 1.25", "about_this_form": ["The perfect film here is a lower form of the cell, to which the search for this defect led."], "nuclei": [{"nucleus": "¹⁷O of atom 130", "is": "the most changed O within 4 Å", "neighbours_(and_how_many_O_each_metal_has)": "Zn at 2.00 Å (4 O), In at 2.03 Å (6 O), In at 2.09 Å (5 O)", "from_the_defect_Å": 3.78, "in_the_perfect_film": "In at 2.14 Å (5 O), In at 2.16 Å (5 O), In at 2.18 Å (5 O), Zn at 2.29 Å (4 O)", "moved_from_there_Å": 0.3, "in_the_perfect_film_in_r²SCAN": {"C_Q_MHz": 2.28, "η": 0.49}, "C_Q_MHz": {"r²SCAN": 3.95, "LAK": 3.53, "HSE06": 4.21}, "η": {"r²SCAN": 0.54, "LAK": 0.49, "HSE06": 0.61}}, {"nucleus": "¹¹⁵In of atom 18", "is": "a metal with a share of the trapped electrons", "neighbours": "O at 2.14, 2.18, 2.29 and 2.54 Å; nearest metal In at 2.86 Å", "from_the_defect_Å": 1.94, "in_the_perfect_film": "O at 2.06, 2.07, 2.14, 2.15 and 2.23 Å; nearest metal In at 3.03 Å", "moved_from_there_Å": 1.32, "s_electrons_gained_in_r²SCAN": 0.16, "in_the_perfect_film_in_r²SCAN": {"C_Q_MHz": 200, "η": 0.68}, "C_Q_MHz": {"r²SCAN": -392, "LAK": -395, "HSE06": -417}, "η": {"r²SCAN": 0.63, "LAK": 0.6, "HSE06": 0.62}}, {"nucleus": "¹¹⁵In of atom 23", "is": "a metal with a share of the trapped electrons", "neighbours": "O at 2.09, 2.11, 2.22 and 2.33 Å; nearest metal In at 2.86 Å", "from_the_defect_Å": 2.14, "in_the_perfect_film": "O at 2.09, 2.12, 2.13, 2.13 and 2.22 Å; nearest metal Ga at 3.04 Å", "moved_from_there_Å": 0.21, "s_electrons_gained_in_r²SCAN": 0.09, "in_the_perfect_film_in_r²SCAN": {"C_Q_MHz": 336, "η": 0.27}, "C_Q_MHz": {"r²SCAN": -293, "LAK": -298, "HSE06": -308}, "η": {"r²SCAN": 0.99, "LAK": 0.93, "HSE06": 0.99}}], "other_atoms_within_4_Å": {"columns": "the atom (and its neighbours), its distance from the defect in Å, C_Q in MHz in the perfect film in r²SCAN, the same here in r²SCAN, LAK and HSE06, and η here in r²SCAN", "rows": ["In 21 (5 O, was 6 O) 2.42 -114 202 200 215 0.68", "O 92 (In2GaZn) 2.44 -1.93 2.19 2.15 2.32 0.38", "O 96 (In4) 2.64 -2.97 -3.56 -3.37 -3.74 0.54", "O 125 (InGa2) 2.65 6.08 5.33 4.94 5.49 0.59", "O 93 (In2Zn) 3.26 6.01 5.71 5.07 5.99 0.53", "Ga 32 (4 O) 3.30 14.8 -10.2 10.2 -10.6 0.99", "O 97 (In2Ga) 3.35 4.71 5.18 4.89 5.29 0.36", "O 124 (In3Ga, was In2Ga) 3.36 4.95 3.58 3.14 3.79 0.79", "O 147 (In2Ga2) 3.58 2.88 3.03 2.95 3.07 0.46", "Ga 44 (5 O) 3.60 7.1 8.4 8.4 8.5 0.84", "O 129 (In2Zn2, was InZn2) 3.63 -2.52 -2.23 -2.11 -2.41 0.49", "Zn 71 (4 O, was 3 O) 3.82 52.1 37.0 37.7 37.5 0.53", "O 128 (In3Ga, was In2Ga) 3.90 3.50 3.26 2.99 3.47 0.47"]}, "run_times": ["r²SCAN ground state, with core levels and field gradients, in VASP, 2 runs (167 to 168 atoms): 525 to 666 s each on 16 vCPUs (AMD EPYC).", "LAK ground state, with core levels and field gradients, in VASP (167 atoms): 937 s on 16 vCPUs (AMD EPYC).", "HSE06 ground state, with core levels and field gradients, in VASP (167 atoms): 2,838 s on 16 vCPUs (Intel Xeon)."]}